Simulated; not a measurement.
{"material": "RuGa on ZnO(10-10)", "family": "contacts to zinc oxide and gallium oxide", "design": {"semiconductor": "ZnO", "face": "(10-10)", "contact": "RuGa"}, "name": "RuGa on ZnO(10-10)", "semiconductor": "ZnO", "semiconductor_face": "(10-10)", "contact": "RuGa", "contact_structure": "relaxed from COD 1523920", "contact_space_group": "Pm-3m", "spin": "none, so any magnetic order is left out", "terminating_element": null, "segregated_element": null, "method": "Periodic cells of alternating semiconductor and contact, each with two interfaces and its own orientation of the contact, which takes the strain. The learned potential PET-MAD chose each cell's endings and arrangement. Our DFT code then relaxed all but the semiconductor's middle in r²SCAN (PAW, 480 eV). A barrier joins r²SCAN's Fermi level to the bulk's HSE06 band edges through the electrostatic potential in that middle, with spin–orbit coupling in the valence edge. It and the interface energy are means of the cell's two interfaces. The interface energy is against the bulk semiconductor and the strained contact, whose strain energy is the learned potential's, at the chemical potentials given, which are in the middle of any range that is left free, and against the pure element for any added atoms. That with no reservoir has each cell at the potentials that favour it least, of those that the two crystals allow. A relaxation has settled once its forces are under 0.12 eV/Å and the next step promises under 0.03 eV, or once they are under 0.35 eV/Å and two steps have gained under 0.03 eV.", "check_against_measurements": {"summary": "This method failed its comparison with measurements on such contacts. Against published electron barriers of 28 contacts on ZnO and β-Ga₂O₃, it was 0.57 eV off (root mean square), and 0.28 eV too low on average. The difference between two contacts was 0.75 eV off, which is worse than the 0.25 eV of predicting none, as it makes barriers vary with the metal far more than measured ones do. Compounds and interface energies are unchecked. That comparison came before the search was made to favour stoichiometric faces, and a rerun of most of its cases was still worse than predicting none. The calculated gaps of ZnO and β-Ga₂O₃ are only 2.50 and 4.19 eV, against a measured 3.35 (as quoted in Allen's thesis, University of Canterbury, 2008) and 4.88 (as quoted by Mock et al., Physical Review B 96, 245205, 2017), so hole barriers are probably too low. So these values are this method's, and aren't known to be a real contact's.", "properties": {}}, "notes": ["with one cell, the barrier is that of the arrangement found, and another search could give a different one", "every interface is clean and at 0 K; the search lets the outer 3 to 4 Å of each crystal mix, which for a reactive metal can take up most or all of the contact, as that may be only 11 Å thick", "the search is short and can miss the lowest arrangement, and the barriers have no image lowering or band bending", "the k-mesh is shifted to leave out the zone's centre, so states at a band's very edge aren't sampled; a negative barrier means that the Fermi level lies in the band, and its size is rough", "VASP supplied the band edges' small steps from the k-mesh to the true extrema, and the spin–orbit shift", "in choosing the cells, any more or less O than a stoichiometric face has was priced at whichever end of the semiconductor's range of chemical potentials favours it least"], "caution": "Some of these results are doubtful; see the notes after them.", "electron_barrier_eV": 0.01, "hole_barrier_eV": 2.49, "hse06_band_gap_eV": 2.5, "interface_energy_J_per_m2": 1.01, "interface_energy_with_no_reservoir_J_per_m2": 1.52, "values_are": "means over the cells", "cells_without_a_result": 0, "barrier_standard_error_eV": 0.27, "barrier_standard_error_is": "from the 0.27 eV by which such a contact's cells usually scatter", "chemical_potentials_against_the_elements_eV": {"Zn": -1.64, "O": -1.64, "Ru": -0.32, "Ga": -0.32}, "cells": [{"contact_face": "(110)", "contact_strains_percent": [6.7, -6.5], "area_angstrom2": 50.8, "formula": "Ga31O51Ru21Zn51", "electron_barrier_eV": 0.01, "hole_barrier_eV": 2.49, "interface_energy_J_per_m2": 1.01, "rough_electron_barriers_at_the_semiconductors_upper_and_lower_faces_from_the_field_in_its_middle_eV": [0.1, -0.08], "k_mesh": [4, 4, 1], "largest_force_eV_per_angstrom": 0.113, "relaxation_settled": true, "thickest_mixed_layer_angstrom": 0.0, "contact_atoms": 52, "contact_atoms_over_3.6_angstrom_from_the_semiconductors": 40, "structure_from_the_learned_potential": {"lattice_angstrom": [[3.239, 5.226, 0.0], [-6.478, 5.226, 0.0], [-0.844, -0.115, 38.905]], "species": ["Ga", "Ga", "Ga", "Ga", "Ru", "Ru", "Ru", "Ru", "Ga", "Ga", "Ga", "Ga", "Ga", "Ga", "O", "O", "O", "Zn", "Zn", "Zn", "Zn", "Zn", "O", "O", "Zn", "O", "O", "Zn", "O", "O", "Zn", "Zn", "Zn", "O", "Zn", "Zn", "O", "O", "O", "O", "O", "Zn", "Zn", "Zn", "Zn", "O", "Zn", "O", "Zn", "O", "Zn", "O", "Zn", "O", "Zn", "O", "Zn", "O", "Zn", "O", "Zn", "O", "Zn", "O", "Zn", "O", "Zn", "O", "Zn", "O", "Zn", "O", "Zn", "O", "Zn", "O", "Zn", "O", "Zn", "O", "Zn", "O", "Zn", "O", "Zn", "O", "Zn", "O", "Zn", "O", "Zn", "O", "Zn", "Zn", "Zn", "O", "O", "O", "Zn", "Zn", "O", "O", "Zn", "O", "O", "O", "Zn", "Zn", "O", "Zn", "Zn", "Zn", "O", "O", "Zn", "O", "Ga", "Ga", "Ga", "Ga", "Ru", "Ga", "Ru", "Ru", "Ru", "Ru", "Ga", "Ga", "Ga", "Ga", "Ru", "Ga", "Ru", "Ga", "Ru", "Ga", "Ru", "Ga", "Ru", "Ga", "Ru", "Ga", "Ru", "Ga", "Ru", "Ga", "Ru", "Ga", "Ru", "Ga", "Ru", "Ga", "Ru", "Ga"], "cartesian_positions_angstrom": [[-3.118, 9.711, -16.261], [0.138, 7.086, -16.049], [-4.733, 7.227, -16.117], [-1.547, 4.56, -15.98], [0.891, 4.43, -15.834], [-0.663, 1.696, -15.734], [-3.952, 4.848, -15.696], [-2.289, 7.289, -15.715], [-0.853, 8.414, -13.943], [-0.073, 3.262, -13.91], [-3.68, 8.632, -13.897], [-5.679, 5.585, -13.852], [1.37, 5.809, -13.817], [-2.917, 5.836, -13.577], [-4.659, 5.946, -12.261], [-1.824, 5.585, -12.117], [1.098, 6.253, -12.023], [1.518, 2.66, -11.979], [-1.29, 2.888, -11.917], [-0.827, 7.256, -11.894], [-4.836, 5.093, -10.441], [1.552, 5.264, -10.331], [-1.534, 8.327, -10.336], [1.623, 3.278, -10.193], [-1.72, 5.176, -10.172], [-1.606, 3.213, -10.079], [0.02, 0.559, -9.479], [-3.188, 7.797, -9.368], [-3.348, 5.821, -9.342], [-0.058, 5.819, -9.329], [0.055, 2.526, -9.234], [-0.005, 7.791, -9.193], [-3.235, 10.428, -7.535], [-3.22, 8.447, -7.516], [-3.267, 5.225, -7.446], [-0.012, 5.192, -7.44], [0.013, 3.216, -7.428], [-3.238, 3.246, -7.396], [1.634, 5.833, -6.575], [-1.634, 5.849, -6.544], [-4.892, 5.852, -6.553], [-4.822, 7.831, -6.523], [-1.638, 7.828, -6.505], [-1.608, 2.586, -6.496], [-1.621, 5.23, -4.656], [-1.618, 3.251, -4.662], [-4.863, 5.237, -4.665], [-1.622, 8.482, -4.667], [1.624, 5.233, -4.67], [1.624, 3.252, -4.678], [-3.239, 2.62, -3.74], [0.0, 5.866, -3.74], [-3.239, 7.846, -3.74], [-3.239, 5.866, -3.74], [0.0, 2.62, -3.74], [0.0, 0.64, -3.74], [0.0, 5.233, -1.87], [0.0, 3.253, -1.87], [-3.239, 5.233, -1.87], [-3.239, 3.253, -1.87], [0.0, 0.008, -1.87], [-3.239, 8.479, -1.87], [-1.619, 2.62, -0.935], [1.619, 5.866, -0.935], [-1.619, 7.846, -0.935], [-1.619, 5.866, -0.935], [1.619, 2.62, -0.935], [-4.858, 5.866, -0.935], [1.619, 5.233, 0.935], [1.619, 3.253, 0.935], [-1.619, 5.233, 0.935], [-1.619, 3.253, 0.935], [-4.858, 5.233, 0.935], [-1.619, 8.479, 0.935], [0.0, 2.62, 1.87], [0.0, 0.64, 1.87], [-3.239, 2.62, 1.87], [0.0, 5.866, 1.87], [-3.239, 7.846, 1.87], [-3.239, 5.866, 1.87], [0.0, 0.008, 3.74], [-3.239, 8.479, 3.74], [0.0, 5.233, 3.74], [0.0, 3.253, 3.74], [-3.239, 5.233, 3.74], [-3.239, 3.253, 3.74], [1.624, 2.616, 4.655], [-4.861, 5.859, 4.697], [-1.616, 2.604, 4.625], [1.624, 5.851, 4.693], [-1.627, 7.849, 4.653], [-1.62, 5.869, 4.677], [-1.632, 5.225, 6.528], [1.645, 5.207, 6.548], [-4.862, 5.239, 6.561], [-1.604, 3.245, 6.492], [-1.657, 8.483, 6.531], [1.629, 3.23, 6.54], [-0.003, 7.82, 7.326], [-0.002, 2.57, 7.398], [0.006, 5.852, 7.457], [-3.236, 5.885, 7.501], [-3.248, 7.868, 7.508], [0.002, 0.59, 7.581], [-3.228, 3.28, 9.165], [-0.013, 3.239, 9.241], [0.03, 5.206, 9.286], [-3.228, 5.252, 9.339], [-3.274, 8.448, 9.432], [-3.23, 10.439, 9.465], [-1.651, 2.729, 10.21], [-1.493, 7.924, 10.249], [-1.572, 5.882, 10.276], [1.584, 5.834, 10.367], [1.522, 2.682, 10.392], [-4.814, 5.879, 10.416], [-1.67, 5.393, 12.146], [1.086, 6.064, 12.211], [-4.323, 5.483, 12.238], [-0.274, 2.978, 12.376], [-3.019, 3.254, 12.37], [-2.351, 8.28, 12.496], [-0.013, 4.795, 14.063], [-3.083, 6.685, 14.132], [-1.41, 1.918, 14.403], [-4.91, 4.336, 14.446], [2.391, 4.522, 14.401], [0.992, 1.704, 14.433], [-0.68, 7.186, 14.526], [-2.393, 4.279, 14.63], [1.682, 3.131, 16.403], [0.881, 5.746, 16.536], [-1.543, 5.728, 16.549], [-2.378, 8.298, 16.575], [0.067, 0.505, 16.575], [-0.736, 3.131, 16.579], [-3.179, 3.088, 16.668], [-3.979, 5.692, 16.572], [-3.184, 7.017, 18.651], [2.505, 4.417, 18.617], [0.079, 4.423, 18.649], [-0.754, 7.003, 18.732], [-4.783, 4.382, 18.727], [0.87, 1.813, 18.598], [-1.562, 1.824, 18.721], [-2.351, 4.439, 18.715], [-1.551, 5.719, 20.829], [-2.355, 8.315, 20.845], [1.683, 3.094, 20.694], [0.885, 5.712, 20.807], [-3.168, 3.124, 20.886], [-3.968, 5.741, 20.835], [0.091, 0.516, 20.735], [-0.748, 3.1, 20.831]]}, "structure_relaxed_in_r2scan": {"lattice_angstrom": [[3.239, 5.226, 0.0], [-6.478, 5.226, 0.0], [-0.887, -0.126, 38.96]], "species": ["Ga", "Ga", "Ga", "Ga", "Ru", "Ru", "Ru", "Ru", "Ga", "Ga", "Ga", "Ga", "Ga", "Ga", "O", "O", "O", "Zn", "Zn", "Zn", "Zn", "Zn", "O", "O", "Zn", "O", "O", "Zn", "O", "O", "Zn", "Zn", "Zn", "O", "Zn", "Zn", "O", "O", "O", "O", "O", "Zn", "Zn", "Zn", "Zn", "O", "Zn", "O", "Zn", "O", "Zn", "O", "Zn", "O", "Zn", "O", "Zn", "O", "Zn", "O", "Zn", "O", "Zn", "O", "Zn", "O", "Zn", "O", "Zn", "O", "Zn", "O", "Zn", "O", "Zn", "O", "Zn", "O", "Zn", "O", "Zn", "O", "Zn", "O", "Zn", "O", "Zn", "O", "Zn", "O", "Zn", "O", "Zn", "Zn", "Zn", "O", "O", "O", "Zn", "Zn", "O", "O", "Zn", "O", "O", "O", "Zn", "Zn", "O", "Zn", "Zn", "Zn", "O", "O", "Zn", "O", "Ga", "Ga", "Ga", "Ga", "Ru", "Ga", "Ru", "Ru", "Ru", "Ru", "Ga", "Ga", "Ga", "Ga", "Ru", "Ga", "Ru", "Ga", "Ru", "Ga", "Ru", "Ga", "Ru", "Ga", "Ru", "Ga", "Ru", "Ga", "Ru", "Ga", "Ru", "Ga", "Ru", "Ga", "Ru", "Ga", "Ru", "Ga"], "cartesian_positions_angstrom": [[-3.029, 9.725, -16.335], [0.256, 7.028, -15.996], [-4.653, 7.272, -16.208], [-1.482, 4.661, -15.931], [0.963, 4.395, -15.849], [-0.534, 1.605, -15.722], [-3.915, 4.946, -15.692], [-2.189, 7.366, -15.714], [-0.699, 8.464, -13.96], [-0.056, 3.278, -13.923], [-3.666, 8.624, -13.93], [-5.608, 5.564, -13.805], [1.441, 5.746, -13.811], [-2.85, 5.911, -13.627], [-4.714, 6.031, -12.192], [-1.838, 5.735, -12.109], [1.14, 6.213, -12.035], [1.441, 2.74, -11.988], [-1.493, 2.948, -12.041], [-0.824, 7.371, -11.879], [-4.853, 5.142, -10.436], [1.556, 5.305, -10.339], [-1.55, 8.385, -10.293], [1.618, 3.325, -10.181], [-1.719, 5.22, -10.215], [-1.623, 3.256, -10.132], [0.006, 0.603, -9.442], [-3.208, 7.821, -9.376], [-3.342, 5.848, -9.329], [-0.068, 5.864, -9.327], [0.025, 2.576, -9.281], [0.002, 7.836, -9.2], [-3.241, 10.446, -7.543], [-3.229, 8.466, -7.496], [-3.269, 5.247, -7.459], [-0.019, 5.209, -7.466], [-0.001, 3.234, -7.437], [-3.239, 3.267, -7.382], [1.622, 5.844, -6.568], [-1.635, 5.863, -6.537], [-4.897, 5.866, -6.544], [-4.839, 7.844, -6.537], [-1.642, 7.841, -6.513], [-1.611, 2.596, -6.504], [-1.62, 5.232, -4.667], [-1.617, 3.254, -4.654], [-4.862, 5.238, -4.675], [-1.622, 8.484, -4.657], [1.623, 5.234, -4.681], [1.622, 3.254, -4.672], [-3.239, 2.62, -3.74], [0.0, 5.866, -3.74], [-3.239, 7.846, -3.74], [-3.239, 5.866, -3.74], [0.0, 2.62, -3.74], [0.0, 0.64, -3.74], [0.0, 5.233, -1.87], [0.0, 3.253, -1.87], [-3.239, 5.233, -1.87], [-3.239, 3.253, -1.87], [0.0, 0.008, -1.87], [-3.239, 8.479, -1.87], [-1.619, 2.62, -0.935], [1.619, 5.866, -0.935], [-1.619, 7.846, -0.935], [-1.619, 5.866, -0.935], [1.619, 2.62, -0.935], [-4.858, 5.866, -0.935], [1.619, 5.233, 0.935], [1.619, 3.253, 0.935], [-1.619, 5.233, 0.935], [-1.619, 3.253, 0.935], [-4.858, 5.233, 0.935], [-1.619, 8.479, 0.935], [0.0, 2.62, 1.87], [0.0, 0.64, 1.87], [-3.239, 2.62, 1.87], [0.0, 5.866, 1.87], [-3.239, 7.846, 1.87], [-3.239, 5.866, 1.87], [0.0, 0.008, 3.74], [-3.239, 8.479, 3.74], [0.0, 5.233, 3.74], [0.0, 3.253, 3.74], [-3.239, 5.233, 3.74], [-3.239, 3.253, 3.74], [1.625, 2.621, 4.68], [-4.862, 5.864, 4.684], [-1.615, 2.602, 4.635], [1.624, 5.849, 4.684], [-1.631, 7.85, 4.669], [-1.62, 5.871, 4.665], [-1.64, 5.231, 6.535], [1.64, 5.211, 6.556], [-4.867, 5.253, 6.568], [-1.608, 3.256, 6.477], [-1.679, 8.502, 6.522], [1.615, 3.237, 6.551], [-0.014, 7.833, 7.325], [-0.022, 2.584, 7.44], [0.001, 5.866, 7.439], [-3.241, 5.922, 7.474], [-3.256, 7.904, 7.56], [-0.006, 0.598, 7.576], [-3.257, 3.343, 9.108], [-0.066, 3.273, 9.255], [0.031, 5.235, 9.29], [-3.243, 5.306, 9.329], [-3.292, 8.465, 9.478], [-3.249, 10.457, 9.488], [-1.723, 2.827, 10.261], [-1.453, 7.984, 10.278], [-1.578, 5.938, 10.246], [1.576, 5.871, 10.362], [1.473, 2.713, 10.454], [-4.833, 5.888, 10.425], [-1.646, 5.346, 12.078], [1.082, 6.185, 12.198], [-4.339, 5.447, 12.234], [-0.135, 2.999, 12.4], [-3.029, 3.3, 12.468], [-2.315, 8.25, 12.547], [-0.04, 4.878, 14.028], [-3.037, 6.549, 14.082], [-1.34, 1.963, 14.445], [-4.956, 4.262, 14.559], [2.384, 4.63, 14.291], [1.046, 1.584, 14.422], [-0.662, 7.201, 14.616], [-2.373, 4.25, 14.729], [1.759, 3.168, 16.228], [0.924, 5.749, 16.484], [-1.517, 5.758, 16.58], [-2.331, 8.301, 16.694], [0.099, 0.579, 16.66], [-0.662, 3.149, 16.607], [-3.107, 3.036, 16.789], [-3.959, 5.583, 16.602], [-3.188, 6.885, 18.626], [2.552, 4.343, 18.575], [0.149, 4.523, 18.595], [-0.731, 7.005, 18.821], [-4.758, 4.281, 18.915], [0.896, 1.957, 18.571], [-1.527, 1.934, 18.902], [-2.309, 4.433, 18.802], [-1.495, 5.733, 20.878], [-2.316, 8.221, 20.937], [1.73, 3.105, 20.672], [0.942, 5.687, 20.883], [-3.124, 3.144, 21.057], [-3.914, 5.759, 20.93], [0.15, 0.517, 20.646], [-0.698, 3.183, 20.911]]}}], "notes_on_the_results": {"notes": ["at electron barriers under 0.37 eV the Fermi level is inside r²SCAN's own conduction band, whose electrons may hold the barrier up", "the search could add or remove atoms at the chemical potentials given, as if from a reservoir, and the interface energy includes what that gained; had the two crystals been their only source, with pure elements left over, the same cells would give 1.52 J/m², or less if those elements reacted in turn"]}, "run_times": ["structure search with the learned potential PET-MAD (154 atoms): 525 s on 16 vCPUs (AMD EPYC).", "r²SCAN relaxation in our DFT code (154 atoms): 285 s on 16 vCPUs (Intel Xeon).", "r²SCAN single point in our DFT code (154 atoms): 852 s on 16 vCPUs (Intel Xeon)."]}